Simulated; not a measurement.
{"series": "Decomposition of MF5 in the gas", "what_changes": "the metal M", "about": "These values are gathered from the members' own records, and the series may have further members that aren't given here. A pair of members is compared in the methods that have both. The methods disagree on it if two put it in opposite orders, each by more than any stated margin, and it's otherwise too close to tell if one is within that margin. Signs are counted likewise. A percentage is null where the mean size is within the margin. Agreement between methods doesn't show that they're right.", "quantities": [{"quantity": "log10 of the forward rate per second of the first step of decomposition, or of a ceiling on it, at 300 °C", "methods_and_checks": ["Single points in Gaussian bases in the DFT code, on PBE0-D3(BJ) structures, for the single steps that a search with the learned potential OrbMol-v2 found likeliest. Saddles have transition-state theory's rates, and bonds that break without one a ceiling, from rejoining at every collision. The rates are for 10 Pa of the vapour in 100 Pa of N2, and are forward ones alone, so less is lost where the products rejoin. Surfaces, chains and routes of several steps aren't counted, and can be far faster. Against 5 measured rates of silanes' and aluminium alkyls' eliminations at high pressure, the rates were off by a mean factor of 18.1 in ωB97M-V, 19.8 in PBE0-D3(BJ) and 86.0 in r²SCAN-D4. As free-energy barriers, in ωB97M-V, 8 differences between them of over 0.2 eV (0.68 on average) were 29% off, and 100% had the right sign. So ωB97M-V missed our pass mark (tenfold, with differences under 50% off and 85% right in sign). No transition metal's rate was checked, nor the slowing at low pressure."], "members": [{"member": "NbF5", "note": "In ωB97M-V at 300 °C the fastest is NbF5 → NbF4 + F, which has only a ceiling. Each channel is weighted by the share of the formula units that are in its reactant. Its own record has doubts.", "ωB97M-V": -28.5, "PBE0-D3(BJ)": -28.0, "r²SCAN-D4": -30.9, "ωB97M(2)": -29.1, "CCSD(T)": -28.7}, {"member": "MoF5", "note": "In ωB97M-V at 300 °C the fastest is MoF5 → MoF4 + F, which has only a ceiling. Each channel is weighted by the share of the formula units that are in its reactant. Its own record has doubts.", "ωB97M-V": -18.1, "PBE0-D3(BJ)": -17.8, "r²SCAN-D4": -21.5, "ωB97M(2)": -18.9, "CCSD(T)": -17.9}, {"member": "RuF5", "note": "In ωB97M-V at 300 °C the fastest is RuF5 → RuF4 + F, which has only a ceiling. The vapour is then mostly oligomers, whose own channels weren't calculated, so this is only the route through the few single molecules, and not the vapour's rate. Its own record has doubts.", "ωB97M-V": -7.0, "PBE0-D3(BJ)": -6.6, "r²SCAN-D4": -11.4, "ωB97M(2)": -8.5, "CCSD(T)": -6.2}, {"member": "RhF5", "note": "In ωB97M-V at 300 °C the fastest is RhF5 → RhF4 + F, which has only a ceiling. It's for single molecules, with no oligomer counted. Its own record has doubts.", "ωB97M-V": 1.7, "PBE0-D3(BJ)": 1.3, "r²SCAN-D4": -1.3, "ωB97M(2)": 0.8, "CCSD(T)": 2.0}, {"member": "TaF5", "note": "In ωB97M-V at 300 °C the fastest is TaF5 → TaF4 + F, which has only a ceiling. Each channel is weighted by the share of the formula units that are in its reactant. Its own record has doubts.", "ωB97M-V": -34.5, "PBE0-D3(BJ)": -33.7, "r²SCAN-D4": -35.5, "ωB97M(2)": -34.7, "CCSD(T)": -35.4}, {"member": "WF5", "note": "In ωB97M-V at 300 °C the fastest is WF5 → WF4 + F, which has only a ceiling. It's for single molecules, with no oligomer counted.", "ωB97M-V": -24.3, "PBE0-D3(BJ)": -25.1, "r²SCAN-D4": -26.7, "ωB97M(2)": -23.9, "CCSD(T)": -23.7}, {"member": "IrF5", "note": "In ωB97M-V at 300 °C the fastest is IrF5 → IrF4 + F, which has only a ceiling. It's for single molecules, with no oligomer counted.", "ωB97M-V": -0.5, "PBE0-D3(BJ)": -0.8, "r²SCAN-D4": -2.6, "ωB97M(2)": -1.3, "CCSD(T)": -0.1}, {"member": "PtF5", "note": "In ωB97M-V at 300 °C the fastest is PtF5 → PtF4 + F, which has only a ceiling. It's for single molecules, with no oligomer counted. Its own record has doubts.", "ωB97M-V": 2.4, "PBE0-D3(BJ)": 2.3, "r²SCAN-D4": 0.6, "ωB97M(2)": 1.8, "CCSD(T)": 2.3}], "agreement": {"margin": 0.5, "all methods": {"on_each_member's_sign": {"agree": 6, "disagree": 1, "too_close_to_tell": 1}, "on_each_pair's_order": {"agree": 27, "disagree": 0, "too_close_to_tell": 1}}, "PBE0-D3(BJ) against ωB97M-V": {"on_each_member's_sign": {"agree": 7, "disagree": 0, "too_close_to_tell": 1}, "on_each_pair's_order": {"agree": 28, "disagree": 0}, "mean_difference": 0.05, "mean_absolute_difference_as_percent_of_the_mean_size": 3.1, "mean_absolute_difference_in_changes_between_members_as_percent_of_their_mean_size": 3.7}, "r²SCAN-D4 against ωB97M-V": {"on_each_member's_sign": {"agree": 6, "disagree": 1, "too_close_to_tell": 1}, "on_each_pair's_order": {"agree": 28, "disagree": 0}, "mean_difference": -2.56, "mean_absolute_difference_as_percent_of_the_mean_size": 17.5, "mean_absolute_difference_in_changes_between_members_as_percent_of_their_mean_size": 7.0}, "ωB97M(2) against ωB97M-V": {"on_each_member's_sign": {"agree": 7, "disagree": 0, "too_close_to_tell": 1}, "on_each_pair's_order": {"agree": 28, "disagree": 0}, "mean_difference": -0.625, "mean_absolute_difference_as_percent_of_the_mean_size": 5.0, "mean_absolute_difference_in_changes_between_members_as_percent_of_their_mean_size": 3.6}, "CCSD(T) against ωB97M-V": {"on_each_member's_sign": {"agree": 7, "disagree": 0, "too_close_to_tell": 1}, "on_each_pair's_order": {"agree": 27, "disagree": 0, "too_close_to_tell": 1}, "mean_difference": 0.138, "mean_absolute_difference_as_percent_of_the_mean_size": 3.0, "mean_absolute_difference_in_changes_between_members_as_percent_of_their_mean_size": 3.6}}}]}